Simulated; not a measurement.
{"formula": "Mn4FeCo10Si5", "space_group": "R-3m", "property": "magnetic moments under pressure", "method": {"name": "r²SCAN, from cells of slightly less and more volume with the shape and atoms relaxed, at 0 K", "program": "dft", "known_error": "In our tests of r²SCAN on three strongly magnetic metals, the net moment's fall with pressure was within 12% of the measured one in two of them, but three times too small in YFe₂, and in 29 crystals whose d ln m/d ln V was 1 or more, another meta-GGA found no magnetic order in half, and typically differed by a factor of two in the rest."}, "notes": ["The remaining notes are on the crystal's structure and ground state.", "r²SCAN can give a metal moments that are too large, or that the real one lacks, and can choose the wrong order."], "structure": {"cell": {"a": 3.951, "c": 48.388}, "sites": [["Mn", "6c", 0, 0, 0.2], ["Mn", "6c", 0, 0, 0.4], ["Fe", "3a", 0, 0, 0], ["Co", "6c", 0, 0, 0.0493], ["Co", "6c", 0, 0, 0.15], ["Co", "6c", 0, 0, 0.25], ["Co", "6c", 0, 0, 0.3493], ["Co", "6c", 0, 0, 0.45], ["Si", "3b", 0, 0, 0.5], ["Si", "6c", 0, 0, 0.1001], ["Si", "6c", 0, 0, 0.2993]], "relaxed_in": "r²SCAN", "starting_structure": "a guess, made by putting other elements into another crystal's structure, and relaxing or resizing it with learned potentials"}, "values": {"log_moment_slope_with_log_volume": 0.27, "hydrostatic_bulk_modulus_GPa": 236}, "ground_state": {"method": "r²SCAN", "program": "dft", "energy_above_hull_meV_per_atom": 0, "magnetic_order": "ferromagnetic"}, "notes_on_the_results": {"notes": ["With 2% less and more volume (steps of 0.02 in ln V), and the shape and atoms relaxed, in the same magnetic order, the pressure changes by +4.94 and −4.50 GPa, which is a bulk modulus of 236 GPa. Each 1% of volume changes a by 0.33% and c by 0.34%.", "The integral of the spin density's size, which is 1.48 μB per atom, changes by −0.54% when squeezed and by +0.54% when stretched, so d ln m/d ln V is 0.27. The net moment doesn't change."]}, "run_times": {"this_property": ["r²SCAN relaxation in a fixed cell, 5 runs (20 atoms, 400 k-points, spin-polarised): from 14 s (1 step) to 23 s (3 steps) on 16 vCPUs (AMD EPYC), summing to 99 s."]}}